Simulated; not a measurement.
{"formula": "SiO2", "space_group": "P4_12_12", "property": "refractive index and optical absorption", "method": {"name": "r²SCAN by independent particles, moved to HSE06's gap, without excitons, local fields, phonons or spin–orbit coupling", "program": "dft", "known_error": "In our tests on 54 crystals with direct gaps over 1.2 eV, it missed the refractive index measured below the gap by 3% on average, while Abbe numbers were about a quarter too high, and absorption near the edge was often only half the measured."}, "notes": ["The onsets share the error of HSE06's gap. In our tests on 19 crystals other than halides to which it gave over 6 eV, HSE06 missed the measured gap, mostly an edge of absorption, by 0.65 eV on average, and was usually too narrow.", "The remaining notes are on the crystal's structure and ground state.", "A real form can lie above another if it is made at high pressure or temperature. DFT can also misrank two forms, as r²SCAN puts rutile above anatase, and hcp Co above bcc.", "The gap in r²SCAN is typically 20 to 30% too narrow, by our tests."], "caution": "The crystal's structure or ground state is in some doubt; see the notes after the results.", "structure": {"cell": {"a": 4.983, "c": 6.921}, "sites": [["Si", "4a", 0.1979, 0.1979, 0], ["O", "8b", 0.1085, 0.7617, 0.4311]], "relaxed_in": "r²SCAN", "starting_structure": "a calculated one from the Open Quantum Materials Database"}, "values": {"refractive_index_at_long_wavelengths": 1.47, "electronic_permittivity": 2.16, "refractive_index_at_589_nm": 1.48, "refractive_index_at_589_nm_by_polarisation": {"across c": 1.47, "along c": 1.48}, "birefringence_at_long_wavelengths": 0.006, "birefringence_at_589_nm": 0.006, "abbe_number": 91, "onset_of_direct_absorption_at_1_per_μm_eV": 9.15, "onset_above_band_gap_eV": 1.65, "onset_of_direct_absorption_at_10_per_μm_eV": 9.55, "direct_absorption_at_589_nm_per_μm": 0, "efficiency_of_an_ideal_solar_cell_0.5_μm_thick_by_direct_absorption_percent": 0.0}, "measured": ["The measured electronic permittivity is 2.2, along c (quoted by Donadio et al., arXiv:cond-mat/0308077, 2003).", "The measured electronic permittivity is 2.21, in the basal plane (quoted by Donadio et al., arXiv:cond-mat/0308077, 2003).", "The measured refractive index is 1.484, for light polarised along c (Swanson and Tatge, 1953).", "The measured refractive index is 1.486, for light polarised in the basal plane (Swanson and Tatge, 1953).", "An index that is measured with visible or near-infrared light lies above its long-wavelength limit, and the more so the nearer the light is to the gap.", "Measured: electronic permittivity 2.211 (in the basal plane).", "Measured: refractive index 1.487 (low-cristobalite, at 589 nm, 298 K, synthetic, mean index, white light, immersion).", "Measured: refractive index 1.522 (keatite, at 589 nm, in the basal plane, 293 K).", "Measured: refractive index 1.484 (powder, at 589 nm, along c, grain immersion in white light).", "Measured: refractive index 1.522 (keatite, at 589 nm, in the basal plane).", "Measured: refractive index 1.513 (keatite, at 589 nm, along c).", "Measured: refractive index 1.487 (at 589 nm, in the basal plane).", "Measured: size of the birefringence 0.003 (α-cristobalite, single crystal, average value for the natural mineral).", "Measured: size of the birefringence 0.003 (α-cristobalite, at 589 nm, approximate value).", "Measured: size of the birefringence 0.003 (β-cristobalite (low), at 589 nm)."], "ground_state": {"method": "r²SCAN", "program": "dft", "energy_above_hull_meV_per_atom": 7, "magnetic_order": "none"}, "notes_on_the_results": {"notes": ["Every transition is moved up by 1.16 eV, which makes the least direct gap 7.51 eV, as in HSE06. That is also its band gap.", "The transition across r²SCAN's least direct gap, at Γ, is forbidden or nearly so: its Kane energy 2|p|²/m is under 0.01 eV. The first transition at that point whose mean Kane energy is 1 eV or more lies 1.78 eV higher.", "Direct absorption that is under 1 per μm, but can still matter in a thick piece, begins at the least direct gap of 7.51 eV.", "Some polarisation reaches 1 per μm at 9.08 eV, and at 9.20 eV all of them do, a spread of 0.13 eV. By axis, it is first reached at 9.20 eV across c and 9.08 eV along c.", "Up to 15 eV, the mean ε₂, smoothed by 0.1 eV, has peaks of 3.0 at 12.5 eV and 2.5 at 13.7 eV.", "The remaining notes are on the crystal's structure and ground state.", "The crystal's relaxation began in space group P2_12_12_1 with 24 atoms in the primitive cell, and ended within 0.03 Å of the higher symmetry of space group P4_12_12.", "The crystal lies 7 meV per atom above another structure of this formula, a measured one (COD 9005017) in space group P3_221."]}, "run_times": {"this_property": ["HSE06 single point (12 atoms, 32 k-points): 5 s on 16 vCPUs (AMD EPYC).", "r²SCAN single point with independent-particle optics (12 atoms, 96 k-points, 48-point k-mesh for the optics, 72 bands, k·p interpolation between the k-points): 38 s on 4 vCPUs (Intel Xeon).", "r²SCAN single point with independent-particle optics (12 atoms, 96 k-points, 1 k-point for the optics, 26 empty bands): 14 s on 4 vCPUs (Intel Xeon).", "Together these used 4.8 vCPU-minutes."]}}